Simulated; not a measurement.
{"material": "Pt(111) on TaN(11−20) (ε-TaN structure)", "family": "metal films on ceramics with which they would react", "design": {"metal": "Pt(111)", "substrate": "epsilon-TaN(11-20)"}, "interface": "Pt(111) on TaN(11−20) (ε-TaN structure)", "metal_structure": "fcc", "model": "A clean film on a clean face, at 0 K. It is strained to a common cell with at least six of its atoms to a layer, and never to a smaller one or a multiple of that, even where the two lattices match, so it usually meets the face at many different sites. The work of adhesion is the work to part them, or twice the metal's surface energy if that is less. The contact angle follows from it by the Young–Dupré equation.", "method": "r²SCAN+rVV10 with PAW at 450 eV, in the DFT code. The learned potential PET-MAD searched for the face's reconstruction and the film's placing, and DFT relaxed the lowest that it found, with the ceramic's lower half held and the film's outer layers rigid. There is no dipole correction. Each material's crystal and surface energy, and an insulator's band edges, were calculated once beforehand, and aren't among this design's timed runs.", "check_against_measurements": {"summary": "This method failed its check. On 45 pairs that would react, changes in the work of adhesion were 1.3 J/m² from those of liquid drops, mostly read at second hand, where 0.45 was allowed and predicting none gives 0.94. Under half of the large changes had the right sign. The drops' works were divided by 0.78, for temperature. A real drop lies on the products of its reaction, while this film lies on the unreacted crystal. The angle was not scored, and the height and any barrier are unchecked.", "properties": {}}, "work_of_adhesion_J_per_m2": 2.43, "work_to_part_J_per_m2": 2.43, "work_to_part_before_sides_relax_J_per_m2": 2.77, "work_to_part_by_PET_MAD_J_per_m2": 1.63, "given_back_as_sides_relax_J_per_m2": {"film": 0.28, "ceramic": 0.06}, "contact_angle_degrees": 81, "metal_surface_energy_J_per_m2": 2.1, "ceramic_surface_energy_mean_of_both_faces_J_per_m2": 2.79, "first_layer_above_highest_ceramic_atom_angstrom": 1.98, "first_layer_to_nearest_ceramic_atom": {"Pt–Ta": {"least_angstrom": 2.75, "mean_angstrom": 2.95, "film_atoms": 16, "film_atoms_near_the_least": 15, "near_means_within_angstrom": 0.35}, "Pt–N": {"least_angstrom": 2.06, "mean_angstrom": 2.29, "film_atoms": 16, "film_atoms_near_the_least": 12, "near_means_within_angstrom": 0.35}}, "in_the_top_angstrom_of_a_cell_of_the_bare_face": "3 N and 3 Ta", "area_angstrom2": 104.4, "film_principal_strains": [0.0425, -0.062], "angle_as_laid_between_film_shortest_in_plane_bond_and_face_shortest_repeat_degrees": 23.8, "k_mesh": [3, 3, 1], "crystals": ["TaN is indexed in P-62m, with a = 5.189 Å, c = 2.904 Å, as DFT relaxed it. It started from the Crystallography Open Database's entry 2106407, which PET-MAD relaxed first."], "structure_relaxed_by_PET_MAD": {"cell_angstrom": [[-8.988, 2.904, 0.0], [0.0, -11.617, 0.0], [0.0, 0.0, 29.151]], "elements": ["Ta", "Ta", "Ta", "Ta", "Ta", "Ta", "Ta", "Ta", "Ta", "Ta", "Ta", "Ta", "N", "N", "N", "N", "N", "N", "N", "N", "N", "N", "N", "N", "Ta", "Ta", "Ta", "Ta", "Ta", "Ta", "Ta", "Ta", "Ta", "Ta", "Ta", "Ta", "N", "N", "N", "N", "N", "N", "N", "N", "N", "N", "N", "N", "Ta", "Ta", "Ta", "Ta", "Ta", "Ta", "Ta", "Ta", "Ta", "Ta", "Ta", "Ta", "N", "N", "N", "N", "N", "N", "N", "N", "N", "N", "N", "N", "Ta", "Ta", "Ta", "Ta", "Ta", "Ta", "Ta", "Ta", "Ta", "Ta", "Ta", "Ta", "N", "N", "N", "N", "N", "N", "N", "N", "N", "N", "N", "N", "Pt", "Pt", "Pt", "Pt", "Pt", "Pt", "Pt", "Pt", "Pt", "Pt", "Pt", "Pt", "Pt", "Pt", "Pt", "Pt", "Pt", "Pt", "Pt", "Pt", "Pt", "Pt", "Pt", "Pt", "Pt", "Pt", "Pt", "Pt", "Pt", "Pt", "Pt", "Pt", "Pt", "Pt", "Pt", "Pt", "Pt", "Pt", "Pt", "Pt", "Pt", "Pt", "Pt", "Pt", "Pt", "Pt", "Pt", "Pt", "Pt", "Pt", "Pt", "Pt", "Pt", "Pt", "Pt", "Pt", "Pt", "Pt", "Pt", "Pt", "Pt", "Pt", "Pt", "Pt"], "positions_angstrom": [[-2.825, -7.261, 6.363], [-2.825, -4.356, 6.363], [-2.825, -1.452, 6.363], [-2.825, -10.165, 6.363], [-0.002, -8.712, 6.491], [-0.002, -5.808, 6.491], [-0.002, -2.904, 6.491], [-0.002, 0.0, 6.491], [-6.167, -7.261, 6.363], [-6.167, -4.357, 6.363], [-6.167, -1.453, 6.363], [-6.167, 1.452, 6.363], [-4.496, -8.713, 6.464], [-4.496, -5.809, 6.464], [-4.496, -2.904, 6.464], [-4.496, -0.0, 6.464], [-7.264, -8.713, 5.5], [-7.264, -5.809, 5.5], [-7.264, -2.905, 5.5], [-7.264, -0.0, 5.5], [-1.728, -8.713, 5.5], [-1.728, -5.808, 5.5], [-1.728, -2.904, 5.5], [-1.728, 0.0, 5.5], [-7.449, -7.261, 8.846], [-7.449, -4.357, 8.846], [-7.449, -1.452, 8.846], [-7.449, 1.452, 8.846], [-4.494, -8.713, 8.682], [-4.494, -5.809, 8.682], [-4.494, -2.904, 8.682], [-4.494, -0.0, 8.682], [-1.54, -7.261, 8.845], [-1.54, -4.357, 8.845], [-1.54, -1.453, 8.845], [-1.54, -10.165, 8.845], [-0.0, -8.713, 9.249], [-0.0, -5.809, 9.249], [-0.0, -2.905, 9.249], [-0.0, -0.0, 9.249], [-2.729, -8.713, 9.819], [-2.729, -5.808, 9.819], [-2.729, -2.904, 9.819], [-2.729, -0.0, 9.819], [-6.259, -8.713, 9.819], [-6.259, -5.808, 9.819], [-6.259, -2.904, 9.819], [-6.259, 0.0, 9.819], [-2.994, -7.256, 11.394], [-2.986, -4.355, 11.418], [-2.984, -1.457, 11.393], [-2.993, -10.168, 11.386], [-0.004, -8.711, 11.326], [0.001, -5.8, 11.341], [0.015, -2.907, 11.355], [0.021, -0.004, 11.334], [-6.0, -7.257, 11.398], [-5.998, -4.349, 11.402], [-6.003, -1.447, 11.414], [-6.006, 1.45, 11.415], [-4.501, -8.712, 12.224], [-4.495, -5.802, 12.258], [-4.488, -2.907, 12.232], [-4.486, -0.009, 12.234], [-7.244, -8.725, 12.379], [-7.261, -5.797, 12.339], [-7.258, -2.882, 12.368], [-7.253, 0.009, 12.421], [-1.744, -8.712, 12.33], [-1.726, -5.801, 12.368], [-1.715, -2.913, 12.372], [-1.713, -0.011, 12.326], [-7.465, -7.241, 13.927], [-7.49, -4.353, 13.923], [-7.458, -1.431, 14.009], [-7.423, 1.472, 14.03], [-4.513, -7.262, 13.997], [-4.497, -4.38, 14.051], [-4.463, -1.459, 13.981], [-4.474, 1.436, 13.982], [-1.544, -7.277, 13.924], [-1.514, -4.36, 13.993], [-1.493, -1.44, 13.928], [-1.514, -10.171, 13.896], [-0.059, -8.722, 14.471], [0.006, -5.837, 14.54], [-0.024, -2.833, 14.606], [0.058, 0.054, 14.517], [-3.058, -8.774, 14.57], [-2.99, -5.888, 14.664], [-3.012, -2.895, 14.623], [-2.94, -0.001, 14.581], [-5.944, -8.649, 14.658], [-6.054, -5.772, 14.625], [-5.977, -2.913, 14.625], [-5.878, -0.029, 14.676], [-14.962, -0.03, 16.711], [-10.513, -1.513, 16.851], [-8.681, -3.409, 16.571], [-6.898, -5.532, 16.554], [-13.326, -2.058, 16.873], [-11.484, -3.853, 16.578], [-9.643, -5.86, 16.482], [-8.56, -8.197, 16.555], [-6.917, -10.181, 16.941], [-14.66, -4.999, 16.641], [-12.407, -6.306, 16.575], [-11.302, -8.669, 16.571], [-9.531, 0.882, 16.599], [-7.746, -1.028, 16.861], [-14.039, 2.569, 16.624], [-12.262, 0.434, 16.646], [-15.457, 1.245, 19.123], [-11.023, -0.198, 19.129], [-9.282, -2.237, 19.132], [-7.647, -4.274, 18.931], [-13.841, -0.78, 19.13], [-12.1, -2.777, 19.14], [-10.407, -4.758, 18.91], [-8.783, -6.785, 18.948], [-7.087, -8.732, 19.134], [-14.936, -3.362, 19.025], [-13.182, -5.28, 19.0], [-11.531, -7.272, 18.992], [-9.929, -9.312, 18.916], [-8.204, 0.337, 19.162], [-14.289, -7.771, 19.076], [-12.713, 1.79, 18.94], [-6.789, -0.223, 21.384], [-11.282, 1.23, 21.384], [-9.597, -0.767, 21.384], [-7.912, -2.764, 21.384], [-14.091, 0.685, 21.384], [-12.406, -1.312, 21.384], [-10.721, -3.308, 21.384], [-9.036, -5.305, 21.384], [-7.35, -7.302, 21.384], [-15.215, -1.856, 21.384], [-13.529, -3.853, 21.384], [-11.844, -5.85, 21.384], [-10.159, -7.846, 21.384], [-8.474, -9.843, 21.384], [-14.653, -6.394, 21.384], [-12.968, -8.391, 21.384], [-15.402, -0.344, 23.651], [-10.908, -1.796, 23.651], [-9.223, -3.792, 23.651], [-7.538, -5.789, 23.651], [-13.717, -2.34, 23.651], [-12.032, -4.337, 23.651], [-10.346, -6.334, 23.651], [-8.661, -8.33, 23.651], [-6.976, -10.327, 23.651], [-14.84, -4.882, 23.651], [-13.155, -6.878, 23.651], [-11.47, -8.875, 23.651], [-9.785, 0.745, 23.651], [-8.099, -1.251, 23.651], [-14.278, 2.198, 23.651], [-12.593, 0.201, 23.651]]}, "structure_relaxed_by_DFT": {"cell_angstrom": [[-8.988, 2.904, 0.0], [0.0, -11.617, 0.0], [0.0, 0.0, 29.151]], "elements": ["Ta", "Ta", "Ta", "Ta", "Ta", "Ta", "Ta", "Ta", "Ta", "Ta", "Ta", "Ta", "N", "N", "N", "N", "N", "N", "N", "N", "N", "N", "N", "N", "Ta", "Ta", "Ta", "Ta", "Ta", "Ta", "Ta", "Ta", "Ta", "Ta", "Ta", "Ta", "N", "N", "N", "N", "N", "N", "N", "N", "N", "N", "N", "N", "Ta", "Ta", "Ta", "Ta", "Ta", "Ta", "Ta", "Ta", "Ta", "Ta", "Ta", "Ta", "N", "N", "N", "N", "N", "N", "N", "N", "N", "N", "N", "N", "Ta", "Ta", "Ta", "Ta", "Ta", "Ta", "Ta", "Ta", "Ta", "Ta", "Ta", "Ta", "N", "N", "N", "N", "N", "N", "N", "N", "N", "N", "N", "N", "Pt", "Pt", "Pt", "Pt", "Pt", "Pt", "Pt", "Pt", "Pt", "Pt", "Pt", "Pt", "Pt", "Pt", "Pt", "Pt", "Pt", "Pt", "Pt", "Pt", "Pt", "Pt", "Pt", "Pt", "Pt", "Pt", "Pt", "Pt", "Pt", "Pt", "Pt", "Pt", "Pt", "Pt", "Pt", "Pt", "Pt", "Pt", "Pt", "Pt", "Pt", "Pt", "Pt", "Pt", "Pt", "Pt", "Pt", "Pt", "Pt", "Pt", "Pt", "Pt", "Pt", "Pt", "Pt", "Pt", "Pt", "Pt", "Pt", "Pt", "Pt", "Pt", "Pt", "Pt"], "positions_angstrom": [[-2.825, -7.261, 6.363], [-2.825, -4.356, 6.363], [-2.825, -1.452, 6.363], [-2.825, -10.165, 6.363], [-0.002, -8.712, 6.491], [-0.002, -5.808, 6.491], [-0.002, -2.904, 6.491], [-0.002, 0.0, 6.491], [-6.167, -7.261, 6.363], [-6.167, -4.357, 6.363], [-6.167, -1.453, 6.363], [-6.167, 1.452, 6.363], [-4.496, -8.713, 6.464], [-4.496, -5.809, 6.464], [-4.496, -2.904, 6.464], [-4.496, -0.0, 6.464], [-7.264, -8.713, 5.5], [-7.264, -5.809, 5.5], [-7.264, -2.905, 5.5], [-7.264, -0.0, 5.5], [-1.728, -8.713, 5.5], [-1.728, -5.808, 5.5], [-1.728, -2.904, 5.5], [-1.728, 0.0, 5.5], [-7.449, -7.261, 8.846], [-7.449, -4.357, 8.846], [-7.449, -1.452, 8.846], [-7.449, 1.452, 8.846], [-4.494, -8.713, 8.682], [-4.494, -5.809, 8.682], [-4.494, -2.904, 8.682], [-4.494, -0.0, 8.682], [-1.54, -7.261, 8.845], [-1.54, -4.357, 8.845], [-1.54, -1.453, 8.845], [-1.54, -10.165, 8.845], [-0.0, -8.713, 9.249], [-0.0, -5.809, 9.249], [-0.0, -2.905, 9.249], [-0.0, -0.0, 9.249], [-2.729, -8.713, 9.819], [-2.729, -5.808, 9.819], [-2.729, -2.904, 9.819], [-2.729, 0.0, 9.819], [-6.259, -8.713, 9.819], [-6.259, -5.808, 9.819], [-6.259, -2.904, 9.819], [-6.259, 0.0, 9.819], [-3.003, -7.26, 11.389], [-2.993, -4.358, 11.414], [-2.998, -1.456, 11.388], [-3.006, -10.167, 11.383], [0.001, -8.713, 11.317], [0.006, -5.806, 11.332], [0.013, -2.904, 11.344], [0.018, -0.001, 11.325], [-5.983, -7.261, 11.394], [-5.978, -4.354, 11.398], [-5.99, -1.45, 11.406], [-5.993, 1.451, 11.411], [-4.498, -8.713, 12.208], [-4.491, -5.811, 12.237], [-4.489, -2.904, 12.21], [-4.488, -0.006, 12.211], [-7.237, -8.716, 12.364], [-7.249, -5.806, 12.332], [-7.244, -2.894, 12.35], [-7.242, 0.011, 12.392], [-1.744, -8.718, 12.322], [-1.734, -5.809, 12.353], [-1.73, -2.907, 12.353], [-1.724, 0.0, 12.318], [-7.451, -7.25, 13.924], [-7.469, -4.353, 13.908], [-7.465, -1.434, 13.986], [-7.424, 1.464, 14.011], [-4.494, -7.268, 13.968], [-4.486, -4.377, 14.014], [-4.477, -1.457, 13.952], [-4.479, 1.44, 13.963], [-1.529, -7.278, 13.908], [-1.516, -4.361, 13.988], [-1.499, -1.449, 13.91], [-1.514, -10.169, 13.894], [-0.044, -8.724, 14.439], [0.007, -5.842, 14.482], [-0.012, -2.846, 14.516], [0.05, 0.05, 14.477], [-3.046, -8.77, 14.535], [-2.992, -5.886, 14.606], [-3.008, -2.883, 14.585], [-2.941, -0.002, 14.546], [-5.951, -8.654, 14.612], [-6.036, -5.783, 14.581], [-5.977, -2.908, 14.586], [-5.896, -0.018, 14.614], [-14.947, -0.019, 16.647], [-10.497, -1.516, 16.736], [-8.666, -3.445, 16.509], [-6.849, -5.514, 16.498], [-13.28, -2.023, 16.77], [-11.469, -3.856, 16.506], [-9.645, -5.872, 16.451], [-8.57, -8.181, 16.521], [-6.969, -10.218, 16.842], [-14.731, -5.045, 16.587], [-12.426, -6.274, 16.529], [-11.331, -8.637, 16.523], [-9.563, 0.906, 16.546], [-7.775, -1.05, 16.743], [-14.059, 2.575, 16.554], [-12.25, 0.454, 16.594], [-15.502, 1.214, 19.032], [-11.07, -0.252, 19.05], [-9.344, -2.29, 19.043], [-7.673, -4.295, 18.865], [-13.869, -0.8, 19.04], [-12.16, -2.826, 19.052], [-10.462, -4.788, 18.844], [-8.808, -6.805, 18.895], [-7.14, -8.768, 19.046], [-14.967, -3.389, 18.952], [-13.254, -5.331, 18.936], [-11.567, -7.298, 18.931], [-9.961, -9.346, 18.873], [-8.274, 0.278, 19.07], [-14.367, -7.824, 19.003], [-12.736, 1.771, 18.884], [-6.79, -0.207, 21.28], [-11.284, 1.245, 21.28], [-9.599, -0.752, 21.28], [-7.914, -2.748, 21.28], [-14.093, 0.7, 21.28], [-12.408, -1.296, 21.28], [-10.723, -3.293, 21.28], [-9.037, -5.29, 21.28], [-7.352, -7.286, 21.28], [-15.216, -1.841, 21.28], [-13.531, -3.838, 21.28], [-11.846, -5.834, 21.28], [-10.161, -7.831, 21.28], [-8.476, -9.828, 21.28], [-14.655, -6.379, 21.28], [-12.97, -8.375, 21.28], [-15.404, -0.328, 23.547], [-10.91, -1.78, 23.547], [-9.225, -3.777, 23.547], [-7.539, -5.774, 23.547], [-13.718, -2.325, 23.547], [-12.033, -4.322, 23.547], [-10.348, -6.318, 23.547], [-8.663, -8.315, 23.547], [-6.978, -10.312, 23.547], [-14.842, -4.866, 23.547], [-13.157, -6.863, 23.547], [-11.472, -8.859, 23.547], [-9.786, 0.761, 23.547], [-8.101, -1.236, 23.547], [-14.28, 2.213, 23.547], [-12.595, 0.216, 23.547]]}, "notes_on_the_results": {"warnings": ["By PET-MAD's energies of known phases, these two would react, by 0.19 eV an atom. This is their contact before any new phase has grown."]}, "run_times": ["search of a film's placings with PET-MAD (160 atoms): 149 s on 16 vCPUs (AMD EPYC).", "r²SCAN+rVV10 relaxation of a slab, 5 runs (64 to 160 atoms): 164 to 1,295 s each on 16 vCPUs (Intel Xeon)."]}